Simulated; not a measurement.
{"formula": "MnSeO3", "space_group": "P2_1/c", "property": "Bader charges", "method": {"name": "r²SCAN+U (U = 1.7 eV on Mn), with Bader's analysis of the density", "program": "our DFT code", "known_error": "In our tests on over 100 crystals, our DFT code's and VASP's mean charges of an element differed by 0.01 e in the median, and by about 0.3 e at most, in perchlorates, where our DFT code's match a calculation with all the electrons."}, "notes": ["A Bader charge is not an oxidation state: in a salt it's usually smaller, and in an alloy it also counts how the atoms share the space.", "Our own script averages the atoms' charges, and gives any maximum of the density on a bond between two like atoms of a non-metal or metalloid to those atoms.", "The remaining notes are on the crystal's structure and ground state.", "In our tests on oxides of divalent Mn or Ni, the gap in r²SCAN with a U was mostly too narrow, by up to 1.8 eV.", "r²SCAN+U can choose the wrong magnetic order, or give one to a crystal that really has none."], "values": {"mean_charges_e": {"Mn": 1.59, "Se": 2.05, "O": -1.21}, "mean_basin_volumes_Å3": {"Mn": 10.7, "Se": 16.6, "O": 15.0}}, "structure": {"cell": {"a": 8.057, "b": 8.353, "c": 10.51, "beta": 125.01}, "sites": [["Mn", "4e", 0.0253, 0.204, 0.0147], ["Mn", "4e", 0.3034, 0.1196, 0.8761], ["Se", "4e", 0.1383, 0.5031, 0.8314], ["Se", "4e", 0.4331, 0.6302, 0.21], ["O", "4e", 0.0287, 0.5119, 0.369], ["O", "4e", 0.0304, 0.0889, 0.641], ["O", "4e", 0.144, 0.1855, 0.3959], ["O", "4e", 0.2887, 0.705, 0.6555], ["O", "4e", 0.3381, 0.2096, 0.2337], ["O", "4e", 0.4719, 0.5849, 0.3845]], "relaxed_in": "r²SCAN+U (U = 1.7 eV on Mn)", "starting_structure": "a measured one from the Crystallography Open Database"}, "ground_state": {"method": "r²SCAN+U", "program": "our DFT code", "energy_above_hull_meV_per_atom": 0, "magnetic_order": "antiferromagnetic"}, "run_times": {"this_property": ["Our DFT code, r²SCAN+U single point with Bader charges (40 atoms, 72 k-points, spin-polarised): 2.6 min on 16 vCPUs (AMD EPYC)."]}}